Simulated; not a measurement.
{"step": "CH3CH2OH* → CH3CH2O* + H*", "covered_by": "chd*, 3 in the cell, or 1.9 a nm²", "abbreviations": {"chd": "1,3-cyclohexadiene, C6H8"}, "face": "Ru(0001)", "about": "Part of a network of reactions for the thermal atomic layer deposition of Ru on itself. The slab was cut from the crystal at rev-vdW-DF2's lattice (a = 2.711, c = 4.276 Å), and is 6.4 Å thick, with its lowest 50% of atoms held. In rev-vdW-DF2's tests of this slab with Cl, CO and an adatom, a finer k-mesh than the energies' moved an energy of adsorption by up to 0.01 eV (0.5%), a wider cell (where the site was the same) by 0.01 eV (0.6%), and more held layers by 0.07 eV (3.3%), where the percentages are of those energies' mean size.", "method": "Plane-wave PAW DFT in our DFT code. rev-vdW-DF2 made the structures and vibrations, from starts that learned potentials proposed, and r²SCAN+rVV10, optB88-vdW and RPBE are single points on those structures. optB88-vdW is close kin to rev-vdW-DF2, so their agreement shows little. RPBE has no dispersion, so it binds large fragments too weakly, to the slab and to each other. A star marks what is adsorbed. Energies are electronic, with no zero-point energy unless they say so. PET-MAD ran with D3 dispersion. The slab is Ru100, with its lowest 50 atoms held, in a cell of 1.59 nm² by 25 Å, with a dipole correction. Its k-mesh is 2×2 shifted for structures and 3×3 shifted for energies, which are extrapolated from a Gaussian smearing of 0.2 eV. Each energy had a search for lower electronic states. rev-vdW-DF2's also tested for a magnet, and the other methods have spin only where it found one. In a bond or a structure the slab's atoms are marked (s) and the layer's (l), and z is from the slab's highest atom under the layer alone. Atoms count as bonded within 1.22 times the sum of their covalent radii plus 0.1 Å, and hollows of different stacking aren't told apart. Wavenumbers are with the slab held still, so by the reduced mass the stretch of a bond to one of its atoms is too low, by up to about half where that atom is much the lighter. The layer is held still too, so the stretch of a heavy atom's bond to one of its light atoms can be several times too low. The layer's copies are spectators, and whatever the equation names is added to them. Every structure has that same count, which stay whole on the slab but are arranged anew, and its energy is taken against the layer alone, as its own search arranged it, which needn't be the lowest way. What is added can squeeze the spectators into the rest of a small cell, which can cost more than on a wide face at this coverage. Only a metal atom that is added, bare or in a complex, may bond to spectators, and not if one of its ligands is their like. Any other bond to one counts as another species, and so as another step. Whether such a layer would form, or last at a process's temperature, isn't tested here. Each reactant and product is at its lowest found, in a cell of its own with the whole layer.", "the_layer_alone_in_rev-vdW-DF2": {"copies_by_their_bonds": {"C to 1 Ru (×3); C to 2 Ru; H to 1 Ru": 3}}, "search": "The learned potential PET-MAD began 18 scans and 40 guesses with the bonds half made, tried tops in 64 further arrangements of the spectators, and refined the lowest. DFT tried 3 of its lowest paths, and a lower one may exist. Moves between sites, of the spectators too, are taken to be faster than the step.", "known_errors": ["Against 15 barriers of small molecules on Ru, Rh, Ir and NiAl, derived from measurements (three are those of functionals that match molecular beams, one of them RPBE), the mean absolute error was 0.41 eV (46% of the mean size) in rev-vdW-DF2, 0.50 (55%) in r²SCAN+rVV10, 0.35 (39%) in optB88-vdW and 0.16 (18%) in RPBE. On average rev-vdW-DF2 put the 7 from the gas 0.56 eV (77%) too low, the 5 splittings on the surface 0.29 eV (31%) too low and the 3 recombinations 0.28 eV (22%) too high. In rev-vdW-DF2, 29 differences between them of over 0.2 eV (0.87 on average) were 58% off, and 86% had the right sign. So rev-vdW-DF2 missed our pass mark (0.2 eV and 25%, with differences under 50% off and 85% right in sign). RPBE met it. Trends between faces are barely tested. No measured case had a halogen, a precursor or a large ligand, or was on Mo or a silicide.", "That check is of clean faces. Among spectators only two values were checked, water's binding among O on Ru and CO's barrier to burning among O on Rh (with 0.44 of a layer, against the measured 0.5), and the mean absolute error was 0.18 eV (20% of the mean size) in rev-vdW-DF2, 0.33 (37%) in r²SCAN+rVV10, 0.18 (21%) in optB88-vdW and 0.27 (30%) in RPBE. These are too few for a pass.", "A lower arrangement may exist. A fragment that is no step's reactant has seldom had such a start.", "Of 161 random states and tops on covered faces, a search twice as long from another seed found one lower by over 0.1 eV for 29 (18%), by 1.12 eV at most, and only a higher one for 25. It found one for 1 of the 2 that had none.", "In 14 random cases with no spin in the narrower cells, VASP's r²SCAN+rVV10 gave the saddles' heights over their two ends within 0.008 eV of this program's on average (1.0% of their mean size), and 0.04 eV at worst."], "outcome": "The top is a saddle that was converged on DFT's forces, with a negative curvature along its mode. DFT relaxations from its two sides gave the structures before and after it. Those could stop at 0.05 eV/Å, so either may be a shelf and no true minimum.", "top_above_the_reactants_eV": {"covered": {"rev-vdW-DF2": 0.55, "r²SCAN+rVV10": 0.58, "optB88-vdW": 0.6, "RPBE": 0.69, "range": "0.14 eV, 23% of their mean size (0.05 eV without RPBE)"}, "clean": {"rev-vdW-DF2": 0.72, "r²SCAN+rVV10": 0.77, "optB88-vdW": 0.77, "RPBE": 0.85}}, "top_above_the_free_molecule_eV": {"covered": {"rev-vdW-DF2": -0.13, "r²SCAN+rVV10": -0.09, "optB88-vdW": -0.23, "RPBE": 0.92, "range": "1.15 eV, 336% of their mean size (0.14 eV without RPBE)", "signs": "differ, but only by RPBE's"}, "clean": {"rev-vdW-DF2": -0.12, "r²SCAN+rVV10": -0.25, "optB88-vdW": -0.11, "RPBE": 0.83}}, "top_above_the_products_eV": {"covered": {"rev-vdW-DF2": 1.24, "r²SCAN+rVV10": 1.5, "optB88-vdW": 1.16, "RPBE": 1.26, "range": "0.34 eV, 26% of their mean size (0.34 eV without RPBE)"}, "clean": {"rev-vdW-DF2": 1.47, "r²SCAN+rVV10": 1.6, "optB88-vdW": 1.47, "RPBE": 1.39}}, "reaction_energy_eV": {"covered": {"rev-vdW-DF2": -0.69, "r²SCAN+rVV10": -0.91, "optB88-vdW": -0.57, "RPBE": -0.57, "range": "0.34 eV, 50% of their mean size (0.34 eV without RPBE)", "signs": "agree"}, "clean": {"rev-vdW-DF2": -0.75, "r²SCAN+rVV10": -0.83, "optB88-vdW": -0.7, "RPBE": -0.54}}, "rise_of_the_top_from_the_clean_face_eV": {"rev-vdW-DF2": -0.01, "r²SCAN+rVV10": 0.16, "optB88-vdW": -0.12, "RPBE": 0.1, "range": "0.28 eV, of values near zero (0.28 eV without RPBE)", "signs": "differ"}, "rates": {"about": "By transition-state theory, at kT/h over the highest in free energy of the top and the two sides, with no tunnelling, diffusion or count of equivalent paths. Where two fragments meet, a constant is per site, and is to be multiplied by both coverages. The adsorbate's atoms vibrate harmonically on a rigid slab, with imaginary modes and those under 50 cm⁻¹ raised to that, which understates the entropy of what is loosely bound. They leave out the layer's own vibrations and the entropy of its arrangements.", "°C": [200, 300, 400], "forward": {"rev-vdW-DF2_zero_point_change_to_the_top_eV": -0.22, "rev-vdW-DF2_prefactor_over_the_top_at_300_°C_per_s": "3.6e+12", "log10_rate_constant_per_s": {"rev-vdW-DF2": [9.0, 9.7, 10.2], "r²SCAN+rVV10": [8.6, 9.4, 9.9], "optB88-vdW": [8.5, 9.2, 9.8], "RPBE": [7.6, 8.5, 9.1], "range": [1.4, 1.2, 1.1], "range_without_RPBE": [0.5, 0.5, 0.4]}}, "backward": {"rev-vdW-DF2_zero_point_change_to_the_top_eV": -0.1, "rev-vdW-DF2_prefactor_over_the_top_at_300_°C_per_s": "1.1e+13", "log10_rate_constant_per_s": {"rev-vdW-DF2": [0.9, 3.0, 4.6], "r²SCAN+rVV10": [-1.9, 0.7, 2.6], "optB88-vdW": [1.6, 3.7, 5.1], "RPBE": [0.6, 2.9, 4.4], "range": [3.5, 3.0, 2.5], "range_without_RPBE": [3.5, 3.0, 2.5]}}, "from_the_gas": {"about": "Of an ideal gas that is trapped at every collision, and then either leaves or takes this step, on 15 sites a nm². It assumes a free way to where the path begins, which may be a ready hole in the layer, so the real chance may be orders of magnitude lower.", "collisions_per_site_and_s_at_10_Pa": [12000.0, 11000.0, 10000.0], "log10_chance_per_collision_if_the_way_in_is_free": {"rev-vdW-DF2": [-1.0, -1.4, -1.6], "r²SCAN+rVV10": [-1.3, -1.7, -1.9], "optB88-vdW": [-0.2, -0.6, -0.9], "RPBE": [-12.1, -10.6, -9.5], "range": [11.9, 10.0, 8.6], "range_without_RPBE": [1.1, 1.1, 1.0]}}}, "in_rev-vdW-DF2": {"apart": {"CH3CH2OH*": "O to 1 Ru", "CH3CH2O*": "O to 3 Ru", "H*": "H to 3 Ru"}, "along_the_path": {"before": {"eV_against_the_top_on_the_structures_mesh": -0.54, "parting_O8–H9_Å": 0.99, "bonded": "O to 1 Ru"}, "top": {"eV_against_the_top_on_the_structures_mesh": 0.0, "parting_O8–H9_Å": 1.4, "bonded": "O to 1 Ru; H to 1 Ru"}, "after": {"eV_against_the_top_on_the_structures_mesh": -0.83, "parting_O8–H9_Å": 3.26, "bonded": "O to 1 Ru; H to 3 Ru"}}, "at_the_top": {"bonds_to_the_slab_Å": {"O8–Ru(s)": [2.15], "H9–Ru(s)": [1.96]}, "own_bonds_Å": {"C1–H2": 1.1, "C1–H3": 1.11, "C1–H4": 1.1, "C1–C5": 1.52, "C5–H6": 1.12, "C5–H7": 1.11, "C5–O8": 1.42}, "bader_charge_e": -0.39, "bader_charges_e": {"C1": 0.02, "H2": -0.0, "H3": -0.0, "H4": -0.0, "C5": 0.5, "H6": -0.02, "H7": -0.01, "O8": -0.98, "H9": 0.11}, "work_function_eV": {"the_layer_alone": 3.68, "with_it": 3.87}, "wavenumbers_cm-1": "1193i 59 86 127 144 202 255 339 425 621 778 847 868 1012 1072 1112 1237 1316 1343 1407 1414 1433 2693 2877 2889 2967 3000", "to_the_nearest_spectators_Å": ["H6–H(l) 2.20", "O8–H(l) 2.47", "H3–H(l) 2.84"], "structure_Å": "C1 0.00 0.00 3.36; H2 -0.55 0.77 3.93; H3 -0.64 -0.34 2.53; H4 0.20 -0.86 4.03; C5 1.30 0.56 2.82; H6 1.83 -0.25 2.25; H7 1.97 0.87 3.65; O8 1.06 1.69 1.99; H9 2.16 2.12 1.24; Ru(s) 0.68 1.42 -0.10; Ru(s) 3.39 1.46 -0.14; H(l) 3.94 0.36 2.24; H(l) -0.09 3.83 2.44; H(l) -1.64 -3.00 2.51"}}, "notes": ["Some of the clean face's values are from a cell of another width.", "In RPBE the reactant lies above the free molecule at this structure, so barriers and rates from that state mean little there."], "doubts": ["The barrier to getting through the layer from the gas has no estimate here, and may be what limits this step."], "run_times": ["a search for a fragment's layers with the learned potential PET-MAD (226 atoms): 4,389 s on 16 vCPUs (AMD EPYC).", "anneals by molecular dynamics, and relaxations with a learned potential, and not DFT (142 atoms): 111 s on one shared H100.", "relaxations with a learned potential, and not DFT (142 atoms): 1 s on one shared H100.", "rev-vdW-DF2 relaxation of a slab in our DFT code, 4 runs (142 atoms): 220 to 379 s each on 16 vCPUs (AMD EPYC).", "rev-vdW-DF2 single point on a slab in our DFT code, with a search for lower electronic states, 3 runs (142 to 151 atoms): 130 to 1,079 s each on 16 vCPUs (AMD EPYC, Intel Xeon).", "a search for a fragment's poses with the learned potential PET-MAD (109 atoms): 677 s on 16 vCPUs (AMD EPYC).", "a search for a step's saddles with the learned potential PET-MAD, 2 runs (109 to 151 atoms): 717 to 917 s each on 16 vCPUs (AMD EPYC, Intel Xeon).", "a search for a fragment's poses among spectators with the learned potential PET-MAD (151 atoms): 637 s on 16 vCPUs (Intel Xeon).", "rev-vdW-DF2 search for a saddle and its ends in our DFT code, with the learned potential PET-MAD choosing the steps (151 atoms): 2,875 s on 16 vCPUs (Intel Xeon).", "r²SCAN+rVV10 single point on a slab in our DFT code, with a search for lower electronic states, 2 runs (142 to 151 atoms): 298 to 862 s each on 16 vCPUs (AMD EPYC, Intel Xeon).", "optB88-vdW single point on a slab in our DFT code, with a search for lower electronic states, 2 runs (142 to 151 atoms): 106 to 232 s each on 16 vCPUs (AMD EPYC, Intel Xeon).", "RPBE single point on a slab in our DFT code, with a search for lower electronic states, 2 runs (142 to 151 atoms): 69 to 148 s each on 16 vCPUs (AMD EPYC, Intel Xeon).", "rev-vdW-DF2 force constants of an adsorbate by finite differences in our DFT code, 2 runs (151 atoms): 1,192 to 1,317 s each on 16 vCPUs (AMD EPYC, Intel Xeon)."]}